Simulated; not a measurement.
{"fragment": "CH2CCH", "formula": "C3H3", "face": "NiSi(111)", "about": "Part of a network of reactions for the thermal atomic layer deposition of NiSi on itself. The slab was cut from the crystal at rev-vdW-DF2's lattice (a = 5.156, b = 3.364, c = 5.600 Å), and is 8.2 Å thick, with its lowest 57% of atoms held and Ni and Si outermost. In rev-vdW-DF2 it had the lowest surface energy, by only 1 to 3%, of 39 endings of 9 low-index faces that aren't polar, each in its smallest cell, at chemical potentials midway between those of the film's equilibria with its two neighbouring solids. In rev-vdW-DF2's tests of this slab with Cl, CO and an adatom, a finer k-mesh than the energies' moved an energy of adsorption by up to 0.01 eV (0.8%), a wider cell (where the site was the same) by 0.009 eV (0.7%), and more held layers by 0.03 eV (2.3%), where the percentages are of those energies' mean size.", "method": "Plane-wave PAW DFT. rev-vdW-DF2 made the structures and vibrations, from starts that learned potentials proposed, and r²SCAN+rVV10, optB88-vdW and RPBE are single points on those structures. optB88-vdW is close kin to rev-vdW-DF2, so their agreement shows little, and RPBE has no dispersion, so it binds large fragments too weakly. A star marks what is adsorbed. Each fragment is alone in its cell on a clean face, where a film that grows is crowded and rough. Energies are electronic, with no zero-point energy unless they say so. The slab is Ni42Si48, with its lowest 51 atoms held, in a cell of 1.16 nm² by 25 Å, with a dipole correction. Its k-mesh is 2×2 shifted for structures and 3×3 shifted for energies, which are extrapolated from a Gaussian smearing of 0.2 eV. Each energy had a search for lower electronic states. rev-vdW-DF2's also tested for a magnet, and the other methods have spin only where it found one. Free molecules and solids were relaxed in rev-vdW-DF2 too, in cells and meshes of their own, and each method has one cutoff for them and the slab. Atoms count as bonded within 1.22 times the sum of their covalent radii plus 0.1 Å, and hollows of different stacking aren't told apart. Wavenumbers are with the slab held still, so by the reduced mass the stretch of a bond to one of its atoms is too low, by up to about half where that atom is much the lighter.", "search": "The learned potential PET-MAD relaxed 112 starts, which were made by docking it at random sites. It then tried 64 changes to the lowest. Another learned potential relaxed 144 more starts. DFT relaxed 5 of the proposed structures.", "known_errors": ["Against 9 binding energies of H, O and small molecules on Ru, Rh and Ir, derived from measurements, the mean absolute error was 0.33 eV (29% of the mean size) in rev-vdW-DF2, 0.49 (43%) in r²SCAN+rVV10, 0.33 (29%) in optB88-vdW and 0.29 (25%) in RPBE. In rev-vdW-DF2, all of them were too strong. RPBE's error is mostly that of NH₃ and two alkanes, which it binds too weakly or not at all. In rev-vdW-DF2, 7 differences between them of over 0.2 eV (0.61 on average) were 25% off, and 100% had the right sign. So rev-vdW-DF2 missed our pass mark (0.2 eV and 25%, with differences under 50% off and 85% right in sign). Trends between faces are barely tested. No measured case had a halogen, a precursor or a large ligand, or was on Mo or a compound.", "A random 75 early fragments were searched again, about three times as hard and from another seed. In rev-vdW-DF2 that found a state over 0.1 eV lower (3% of a mean formation energy) in 6 of them, by at most 0.8 eV. The larger ones among them had had about 50 to 65 starts on PET-MAD, where later ones have 112."], "formation_energy_eV": {"reaction": "3 CH4(g) → CH2CCH* + 4.5 H2(g)", "rev-vdW-DF2": 2.73, "r²SCAN+rVV10": 2.93, "optB88-vdW": 2.76, "RPBE": 3.69, "range": "0.96 eV, 32% of their mean size (0.20 eV without RPBE)", "signs": "agree"}, "in_rev-vdW-DF2": {"bonded": "C to 2 Si; C to 1 Ni and 1 Si; C to 1 Ni", "bonds_to_the_slab_Å": {"C1–Si(s)": [1.94, 1.94], "C3–Si(s)": [1.88], "C3–Ni(s)": [2.21], "C4–Ni(s)": [2.25]}, "own_bonds_Å": {"C1–H2": 1.1, "C1–C3": 1.52, "C3–C4": 1.39, "C4–H5": 1.09, "C4–H6": 1.09}, "bader_charge_e": -1.91, "bader_charges_e": {"C1": -1.22, "H2": 0.05, "C3": -0.73, "C4": -0.11, "H5": 0.05, "H6": 0.04}, "work_function_eV": {"clean": 4.92, "with_it": 4.54}, "d_band_centre_of_the_bonded_atoms_when_clean_eV": -2.02, "largest_move_of_a_slab_atom_Å": 0.21, "wavenumbers_cm-1": "176 222 331 388 475 550 636 700 830 869 884 1058 1124 1316 1466 2976 3019 3112", "poses_and_their_eV_above_it_on_the_structures_mesh": [["C to 2 Si; C to 1 Ni and 1 Si; C to 1 Ni", 0.0], ["C to 2 Si; C to 1 Si", 0.01], ["C to 2 Si; C to 1 Ni and 1 Si; C to 1 Ni", 0.02], ["C to 1 Ni and 1 Si (×2); C to 1 Si", 0.31], ["C to 1 Ni and 1 Si; C to 1 Si (×2)", 0.5]], "structure_Å": "C1 0.00 0.00 1.06; H2 -0.51 -0.33 1.98; C3 1.41 0.54 1.27; C4 2.33 -0.15 2.05; H5 3.28 0.30 2.33; H6 2.03 -1.04 2.61; Si(s) -1.10 0.95 -0.23; Si(s) 0.53 -1.28 -0.30; Ni(s) 2.72 -0.56 -0.13; Si(s) 2.00 1.73 -0.06"}, "run_times": ["a search for a fragment's poses with the learned potential PET-MAD (96 atoms): 546 s on 16 vCPUs (AMD EPYC).", "relaxations with a learned potential, and not DFT (96 atoms): 23 s on one shared H100.", "rev-vdW-DF2 relaxation of a slab, 6 runs (90 to 96 atoms): 40 to 155 s each on 16 vCPUs (AMD EPYC).", "rev-vdW-DF2 single point on a slab, with a search for lower electronic states, 4 runs (90 to 96 atoms): 27 to 373 s each on 16 vCPUs (AMD EPYC).", "r²SCAN+rVV10 single point on a slab, with a search for lower electronic states, 2 runs (90 to 96 atoms): 109 to 126 s each on 16 vCPUs (AMD EPYC).", "optB88-vdW single point on a slab, with a search for lower electronic states, 2 runs (90 to 96 atoms): 44 to 65 s each on 16 vCPUs (AMD EPYC).", "RPBE single point on a slab, with a search for lower electronic states, 2 runs (90 to 96 atoms): 29 to 56 s each on 16 vCPUs (AMD EPYC).", "rev-vdW-DF2 force constants of an adsorbate by finite differences in the DFT code (96 atoms): 733 s on 16 vCPUs (AMD EPYC)."]}